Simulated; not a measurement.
{"formula": "C14H11O4Rb", "space_group": "C2/c", "property": "effective masses", "method": {"name": "r²SCAN+rVV10 without spin–orbit coupling or phonons, as the bare bands' conductivity masses, averaged over each edge's carriers at 300 K", "program": "The DFT code and BoltzTraP2 26.3.1"}, "notes": ["The layers lie in the bc plane.", "A carrier's mass is the harmonic mean over directions.", "The distance to the next band is the least at one k-point, among the states within 0.1 eV of the edge.", "A density-of-states mass gives the effective density of states at 300 K, and can lie under the conductivity mass where a band isn't parabolic.", "Coordinates of k are in the reciprocal axes of the conventional cell.", "The remaining notes are on the crystal's structure and ground state.", "The gap in r²SCAN+rVV10 is typically 20 to 30% too narrow, by our tests."], "caution": "Some of these results are doubtful; see the notes after them.", "values": {"electron_mass_mₑ": 3.4, "electron_masses_by_direction_mₑ": {"along b": 2.5, "along c": 3.1, "normal to the bc plane": 6.1}, "electron_mass_within_layers_mₑ": 2.8, "electron_density_of_states_mass_mₑ": 2.7, "effective_density_of_conduction_states_at_300_K_per_cm3": 1.1e+20, "conduction_bottom_at": "zone-boundary point k = (1, 0, 0)", "distance_to_the_next_conduction_band_eV": 0.02, "hole_mass_mₑ": 2.6, "hole_masses_by_direction_mₑ": {"along b": 1.3, "at 4° from c": 2.7, "at 4° from the normal to the bc plane": 28}, "hole_mass_within_layers_mₑ": 1.8, "hole_density_of_states_mass_mₑ": 3.4, "effective_density_of_valence_states_at_300_K_per_cm3": 1.6e+20, "valence_top_at": "Γ", "distance_to_the_next_valence_band_eV": 0.0}, "structure": {"cell": {"a": 28.871, "b": 6.817, "c": 6.381, "beta": 99.91}, "sites": [["Rb", "4e", 0, 0.2192, 0.25], ["H", "4e", 0, 0.6537, 0.25], ["H", "8f", 0.1, 0.415, 0.4794], ["H", "8f", 0.1424, 0.0676, 0.0374], ["H", "8f", 0.182, 0.4255, 0.4159], ["H", "8f", 0.2254, 0.0814, 0.979], ["H", "8f", 0.2453, 0.2619, 0.6716], ["C", "8f", 0.0671, 0.2329, 0.8042], ["C", "8f", 0.1164, 0.2408, 0.7628], ["C", "8f", 0.1276, 0.3419, 0.588], ["C", "8f", 0.1517, 0.1456, 0.9027], ["C", "8f", 0.1738, 0.3479, 0.5531], ["C", "8f", 0.1979, 0.1536, 0.8691], ["C", "8f", 0.209, 0.2552, 0.6952], ["O", "8f", 0.0382, 0.3579, 0.6974], ["O", "8f", 0.0557, 0.1154, 0.934]], "relaxed_in": "r²SCAN+rVV10", "starting_structure": "a measured one from the Crystallography Open Database"}, "ground_state": {"method": "r²SCAN+rVV10", "program": "dft", "energy_above_hull_meV_per_atom": 145, "magnetic_order": "none"}, "notes_on_the_results": {"notes": ["The remaining notes are on the crystal's structure and ground state.", "Its volume ends 6% smaller than in the measured structure from which it began. The calculation leaves out thermal and zero-point expansion."], "on_the_method": {"known_error": "We have no test on bands as narrow as its electrons', whose masses depend strongly on the functional, and whose real carriers often hop as small polarons, while in our tests the holes' masses of nine semiconductors were 13% off HSE06's."}}, "run_times": {"this_property": ["r²SCAN+rVV10 single point with band energies, 4 runs (60 atoms, 20 k-points): from 23 s (bands at 33 k-points) to 62 s (bands at 320 k-points) on 16 vCPUs (AMD EPYC), summing to 3.3 min.", "BoltzTraP2, band interpolation and Boltzmann transport (60 atoms, 12 bands, 144 irreducible k-points): 3 s on 4 vCPUs (AMD EPYC).", "Together these used 52 vCPU-minutes."]}}